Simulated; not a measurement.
{"material": "amorphous SiO₂/largely crystalline HfO₂ with an oxide layer of 75% Nb and 25% Li", "family": "dipole layers between amorphous silica and largely crystalline hafnia", "design": {"dopant": "Li", "codopant": "Nb", "share": 75}, "added_cations_1e14_per_cm2": {"Li": 1.81, "Nb": 5.44}, "method": "Learned potentials made this structure. NEP89 quenched the two films, and PET-MAD relaxed them, and then, with every mass set to 25 u, melted the middle of the stack at 5000 K, held it at 3200 K for 4.5 ps, cooled it to 1400 K in 9 ps and then to 100 K, and relaxed it. r²SCAN at 500 eV (PAW, Γ point, dipole correction) then relaxed it for up to 12 steps, towards 0.12 eV/Å. Atoms tagged 0 stayed where the potentials put them, and those tagged 2 moved as one body. The undoped stacks' and crystalline oxides' values were calculated beforehand in the DFT code, with the same PAW files. A threshold shift is the vacuum step of a blank, which is the same stack with a layer of HfO₂, less this stack's.", "check_against_measurements": "This method missed its check: for six elements, differences between mean shifts were 0.32 V off, where 0.25 was allowed and predicting no change gives 0.44. That supports a large change's direction, and not its size. The other quantities are unchecked. No measured shift was compared for Li. No measured shift was compared for Nb.", "limits": "There is no silicon channel, gate metal or fixed charge, and the layer was put at the interface by hand. The potentials have no explicit long-range electrostatics. PET-MAD's energies favour large dipoles more than r²SCAN's do, so it probably exaggerates differences between layers. The slab's free faces can set its gap. The melt's height is fixed by an assumed volume for each oxide, which the added thickness mostly repeats.", "note": "This is one small glass. Its step scatters from glass to glass by 0.6 to 1.2 V, depending on the layer, so only the mean of many is a prediction. A state's shares are as the DFT code divides it among the atoms, and another division would give other shares.", "zero_of_the_shifts": "The blank only adds HfO₂ to HfO₂, which should shift nothing, yet its vacuum step lies 0.26 ± 0.05 V from that of the stack with no layer, for an unknown cause. So the zero of these shifts is unsure by about that much, and those from the blank were mostly more negative than the measured ones.", "threshold_shift_of_all_cells_V": {"mean": -0.38, "standard_error": 0.066, "cells": 128, "mean_from_the_stack_with_no_layer": -0.116}, "r2SCAN": {"vacuum_step_hafnia_less_silica_eV": -2.01, "slab_gap_eV": 3.593, "highest_filled_state_shares": {"O": 0.94, "Si": 0.01, "Hf": 0.04, "Nb": 0.0, "Li": 0.01}, "lowest_empty_state_shares": {"O": 0.33, "Si": 0.0, "Hf": 0.11, "Nb": 0.55, "Li": 0.0}, "threshold_shift_V": 0.387, "largest_force_left_eV_per_angstrom": 0.036, "dopants": {"Li": {"effective_coordination_number": 3.47, "oxygen_bond_angstrom": 1.943, "share_of_its_oxygens_on_Si": 0.38, "share_of_its_oxygens_on_Hf": 0.75}, "Nb": {"effective_coordination_number": 4.66, "oxygen_bond_angstrom": 1.906, "share_of_its_oxygens_on_Si": 0.3, "share_of_its_oxygens_on_Hf": 0.63}}, "Si_O_Si_bridges": 43, "oxygens_on_one_Si": 10, "O_O_bonds": 0}, "structure_from_the_learned_potentials": {"cell_angstrom": [10.5, 10.5, 29.0], "elements": "O Si O Si O O O Si Si Si Si O O O O O O O Si O O O O O O O O Si Si O O O Si Si Si Si O O O O O Si O Si Si O O Si O O O Si Si Si O O Si O O O O O O O O O O Si Si O O Si O O O O Hf O Hf O Hf O O O O O O O Hf O O O O Hf O Hf Hf Hf Hf Hf O O O O O O O O Hf Hf O O O O O O O O Hf Hf O O Hf O Hf O O Hf O Hf O Hf O O Hf O Hf O Hf Hf O Hf O O O O O O O O Nb O O O O Nb O Li Nb O Nb O O Li Nb O O Nb", "tags": "111000110111011110001100110111010010110011110001111000000001000001000001122112111111121221121221221122221211112111222112122222222112112122121122111111111111111111111111", "positions_angstrom": [[8.795, 7.104, 11.995], [3.057, 2.16, 12.114], [6.209, 2.902, 9.441], [8.991, 2.382, 6.341], [5.299, 9.043, 7.24], [9.316, 6.219, 5.255], [4.552, 2.26, 12.715], [9.534, 1.744, 11.282], [4.609, 7.704, 7.823], [1.218, 4.087, 11.106], [5.305, 3.649, 13.079], [3.766, 9.091, 11.697], [9.418, 9.768, 7.602], [1.757, 10.043, 9.87], [6.961, 5.465, 9.632], [0.566, 5.405, 11.803], [4.408, 4.988, 9.578], [3.86, 3.095, 8.128], [1.38, 1.75, 6.7], [6.755, 5.609, 5.247], [2.372, 3.628, 12.143], [4.554, 7.808, 9.442], [10.026, 8.776, 5.254], [5.055, 3.831, 5.988], [3.722, 6.391, 15.862], [7.403, 9.281, 13.649], [8.08, 2.36, 7.695], [4.944, 8.236, 10.951], [9.474, 5.667, 11.604], [2.864, 7.319, 13.567], [10.437, 7.407, 7.453], [10.19, 0.286, 11.322], [5.292, 5.45, 5.921], [2.692, 6.386, 6.272], [2.605, 0.787, 9.358], [8.342, 5.941, 8.881], [6.402, 8.982, 11.058], [9.446, 5.502, 9.958], [0.071, 2.704, 6.613], [8.96, 0.892, 5.636], [1.877, 4.353, 9.656], [2.663, 8.729, 12.849], [0.108, 2.901, 10.891], [0.59, 9.561, 10.846], [9.948, 10.167, 6.104], [8.339, 5.241, 7.44], [8.464, 3.611, 5.422], [7.289, 1.761, 8.972], [8.319, 1.624, 10.212], [1.201, 8.842, 12.149], [5.779, 4.295, 11.678], [4.161, 2.634, 6.606], [5.199, 0.071, 7.755], [8.218, 5.172, 5.821], [0.951, 0.298, 6.102], [2.693, 2.35, 5.934], [10.4, 7.28, 5.822], [2.547, 5.174, 7.365], [3.906, 0.121, 8.733], [10.233, 8.559, 9.912], [8.208, 7.57, 8.722], [5.4, 6.366, 7.288], [3.919, 6.022, 5.238], [6.625, 0.3, 8.463], [1.715, 1.569, 8.263], [3.058, 1.735, 10.565], [4.995, 1.237, 6.629], [9.597, 8.398, 8.452], [3.162, 4.442, 8.693], [3.12, 7.67, 7.166], [1.366, 6.71, 5.42], [5.85, 4.383, 10.063], [0.91, 8.997, 16.466], [1.842, 9.658, 23.758], [1.843, 6.16, 23.762], [8.141, 2.528, 20.123], [1.402, 4.351, 19.14], [1.84, 2.658, 23.758], [6.823, 7.504, 18.952], [10.035, 4.18, 18.137], [4.54, 10.125, 17.684], [8.264, 8.829, 19.148], [0.243, 2.746, 20.118], [0.199, 5.81, 20.125], [3.163, 10.151, 19.324], [4.247, 4.411, 21.749], [8.42, 9.378, 16.066], [9.497, 4.416, 21.748], [2.993, 7.909, 23.334], [3.329, 8.324, 17.54], [0.097, 9.811, 20.041], [9.5, 7.908, 21.749], [9.261, 4.64, 15.295], [2.989, 0.909, 23.331], [6.768, 0.911, 21.945], [1.524, 9.777, 18.136], [0.407, 9.658, 22.229], [5.658, 6.16, 22.233], [3.438, 7.781, 19.522], [9.879, 7.716, 19.528], [9.494, 0.915, 21.746], [1.522, 4.411, 21.944], [9.533, 9.662, 23.697], [9.531, 2.663, 23.698], [0.919, 6.486, 15.372], [9.535, 6.16, 23.704], [6.812, 7.262, 17.016], [2.769, 2.684, 15.28], [9.358, 0.564, 16.376], [2.399, 7.829, 15.575], [6.772, 4.412, 21.943], [2.888, 3.138, 19.542], [0.223, 0.85, 17.922], [8.712, 4.604, 12.553], [4.243, 0.91, 21.748], [7.094, 6.16, 23.762], [4.284, 9.661, 23.706], [5.426, 9.448, 15.956], [4.45, 4.431, 19.492], [8.239, 0.911, 23.33], [1.437, 7.986, 19.174], [4.284, 6.158, 23.702], [8.243, 7.909, 23.333], [1.527, 7.91, 21.942], [2.99, 4.408, 23.332], [7.091, 2.662, 23.76], [6.774, 7.909, 21.944], [5.654, 2.661, 22.232], [7.093, 9.659, 23.759], [9.617, 1.099, 19.628], [5.33, 8.864, 19.219], [5.655, 9.659, 22.233], [5.385, 6.275, 19.991], [8.215, 1.096, 18.102], [0.404, 2.661, 22.229], [5.56, 2.751, 20.084], [8.241, 4.411, 23.332], [1.518, 0.91, 21.942], [8.873, 4.456, 19.726], [0.406, 6.161, 22.233], [7.287, 4.125, 18.305], [3.564, 4.478, 15.982], [4.249, 7.916, 21.751], [4.281, 2.66, 23.701], [9.774, 6.811, 17.634], [8.478, 2.062, 15.482], [2.885, 0.346, 16.737], [2.891, 5.799, 19.46], [5.348, 7.04, 11.994], [2.216, 1.141, 13.012], [8.47, 3.324, 14.053], [8.192, 6.316, 19.868], [9.054, 2.017, 12.807], [2.728, 9.575, 14.302], [0.396, 1.014, 15.145], [7.132, 7.893, 12.513], [4.676, 4.162, 17.558], [3.194, 1.341, 20.204], [10.412, 5.477, 16.529], [1.716, 4.678, 17.115], [2.185, 0.982, 14.959], [4.476, 4.552, 14.107], [6.603, 7.016, 14.219], [4.546, 6.421, 13.737], [6.805, 2.394, 18.638], [6.648, 3.29, 13.934], [5.543, 1.33, 17.731], [6.892, 8.432, 15.52]]}, "structure_after_r2SCAN": {"cell_angstrom": [10.5, 10.5, 29.0], "elements": "O Si O Si O O O Si Si Si Si O O O O O O O Si O O O O O O O O Si Si O O O Si Si Si Si O O O O O Si O Si Si O O Si O O O Si Si Si O O Si O O O O O O O O O O Si Si O O Si O O O O Hf O Hf O Hf O O O O O O O Hf O O O O Hf O Hf Hf Hf Hf Hf O O O O O O O O Hf Hf O O O O O O O O Hf Hf O O Hf O Hf O O Hf O Hf O Hf O O Hf O Hf O Hf Hf O Hf O O O O O O O O Nb O O O O Nb O Li Nb O Nb O O Li Nb O O Nb", "tags": "111000110111011110001100110111010010110011110001111000000001000001000001122112111111121221121221221122221211112111222112122222222112112122121122111111111111111111111111", "positions_angstrom": [[8.875, 7.015, 11.984], [3.055, 2.034, 12.099], [6.222, 2.891, 9.412], [8.991, 2.382, 6.341], [5.299, 9.043, 7.24], [9.316, 6.219, 5.255], [4.579, 2.124, 12.616], [9.561, 1.65, 11.226], [4.609, 7.704, 7.823], [1.234, 3.98, 11.112], [5.332, 3.501, 12.996], [3.836, 9.045, 11.673], [9.418, 9.768, 7.602], [1.776, 9.984, 9.833], [6.969, 5.464, 9.641], [0.564, 5.282, 11.811], [4.42, 4.985, 9.563], [3.86, 3.095, 8.128], [1.38, 1.75, 6.7], [6.755, 5.609, 5.247], [2.326, 3.48, 12.2], [4.549, 7.782, 9.43], [10.026, 8.776, 5.254], [5.055, 3.831, 5.988], [3.805, 6.177, 15.795], [7.426, 9.17, 13.595], [8.08, 2.36, 7.695], [5.0, 8.189, 10.916], [9.485, 5.558, 11.57], [2.941, 7.174, 13.443], [10.437, 7.407, 7.453], [10.226, 0.199, 11.289], [5.292, 5.45, 5.921], [2.692, 6.386, 6.272], [2.59, 0.755, 9.335], [8.342, 5.941, 8.881], [6.467, 8.91, 10.997], [9.464, 5.46, 9.923], [0.071, 2.704, 6.613], [8.96, 0.892, 5.636], [1.91, 4.319, 9.69], [2.732, 8.619, 12.785], [0.127, 2.805, 10.832], [0.635, 9.48, 10.822], [9.948, 10.167, 6.104], [8.339, 5.241, 7.44], [8.464, 3.611, 5.422], [7.294, 1.745, 8.958], [8.327, 1.56, 10.19], [1.262, 8.744, 12.107], [5.796, 4.22, 11.64], [4.161, 2.634, 6.606], [5.199, 0.071, 7.755], [8.218, 5.172, 5.821], [0.951, 0.298, 6.102], [2.693, 2.35, 5.934], [10.4, 7.28, 5.822], [2.547, 5.174, 7.365], [3.906, 0.121, 8.733], [10.259, 8.493, 9.901], [8.208, 7.57, 8.722], [5.4, 6.366, 7.288], [3.919, 6.022, 5.238], [6.625, 0.3, 8.463], [1.715, 1.569, 8.263], [3.021, 1.711, 10.533], [4.995, 1.237, 6.629], [9.597, 8.398, 8.452], [3.162, 4.442, 8.693], [3.12, 7.67, 7.166], [1.366, 6.71, 5.42], [5.859, 4.365, 10.031], [1.004, 8.793, 16.32], [1.907, 9.382, 23.587], [1.908, 5.884, 23.591], [8.187, 2.28, 19.95], [1.478, 4.086, 18.983], [1.905, 2.382, 23.588], [6.886, 7.259, 18.844], [10.122, 3.938, 17.961], [4.604, 9.878, 17.582], [8.326, 8.585, 19.036], [0.287, 2.482, 19.945], [0.269, 5.542, 19.962], [3.201, 9.867, 19.228], [4.312, 4.134, 21.578], [8.508, 9.165, 15.951], [9.561, 4.14, 21.576], [3.057, 7.633, 23.163], [3.405, 8.094, 17.413], [0.163, 9.548, 19.876], [9.565, 7.632, 21.578], [9.325, 4.479, 15.151], [3.054, 0.632, 23.16], [6.832, 0.635, 21.774], [1.57, 9.552, 18.015], [0.471, 9.382, 22.058], [5.722, 5.884, 22.062], [3.48, 7.53, 19.382], [9.947, 7.456, 19.362], [9.558, 0.639, 21.575], [1.587, 4.134, 21.773], [9.598, 9.386, 23.526], [9.596, 2.387, 23.527], [1.031, 6.248, 15.255], [9.6, 5.884, 23.533], [6.905, 7.033, 16.914], [2.907, 2.441, 15.187], [9.392, 0.388, 16.224], [2.488, 7.606, 15.462], [6.836, 4.135, 21.772], [2.957, 2.872, 19.382], [0.254, 0.615, 17.777], [8.678, 4.471, 12.457], [4.308, 0.634, 21.577], [7.159, 5.884, 23.59], [4.349, 9.385, 23.535], [5.475, 9.212, 15.861], [4.522, 4.169, 19.342], [8.303, 0.634, 23.159], [1.498, 7.72, 19.014], [4.349, 5.882, 23.531], [8.308, 7.633, 23.162], [1.592, 7.633, 21.772], [3.054, 4.132, 23.162], [7.155, 2.386, 23.589], [6.839, 7.632, 21.773], [5.718, 2.385, 22.061], [7.158, 9.383, 23.588], [9.645, 0.832, 19.467], [5.396, 8.627, 19.125], [5.72, 9.383, 22.062], [5.471, 5.989, 19.851], [8.252, 0.841, 17.952], [0.469, 2.384, 22.058], [5.639, 2.502, 19.915], [8.306, 4.134, 23.161], [1.583, 0.633, 21.771], [8.945, 4.192, 19.55], [0.471, 5.885, 22.062], [7.392, 3.902, 18.122], [3.654, 4.263, 15.879], [4.314, 7.64, 21.58], [4.345, 2.384, 23.53], [9.861, 6.588, 17.477], [8.491, 1.922, 15.412], [2.939, 0.149, 16.692], [2.963, 5.534, 19.3], [5.405, 6.973, 11.926], [2.28, 0.933, 12.956], [8.47, 3.179, 13.966], [8.272, 6.054, 19.706], [9.089, 1.887, 12.758], [2.827, 9.405, 14.261], [0.445, 0.88, 15.039], [7.194, 7.803, 12.435], [4.802, 3.886, 17.418], [3.257, 1.078, 20.039], [10.5, 5.246, 16.389], [1.809, 4.428, 16.97], [2.24, 0.768, 14.908], [4.486, 4.406, 13.998], [6.684, 6.855, 14.107], [4.607, 6.251, 13.589], [6.866, 2.176, 18.44], [6.643, 3.108, 13.874], [5.601, 1.08, 17.591], [6.964, 8.224, 15.437]]}, "run_times": ["melt and quench of 2 cells with the learned potential PET-MAD, 64 runs (168 atoms): 2,368 to 6,025 s each on 4 vCPUs (AMD EPYC, Intel Xeon).", "r²SCAN relaxation, 128 runs (168 atoms): 86 to 1,017 s each on 16 vCPUs (AMD EPYC, Intel Xeon).", "HSE06 single point, 4 runs (168 atoms): 381 to 480 s each on 16 vCPUs (AMD EPYC)."]}